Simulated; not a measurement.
{"material": "Zr₂Co on β-Ga₂O₃(100)", "family": "contacts to zinc oxide and gallium oxide", "design": {"semiconductor": "beta-Ga2O3", "face": "(100)", "contact": "Zr2Co"}, "method": "Our DFT code. The contact is strained by up to 7% to fit the semiconductor's face, in up to eight orientations. For each, the learned potential PET-MAD searches where the two crystals end and how their outer atoms lie. Cells are ranked by its interface energy plus its energy for straining 1 nm of the contact. The lowest four, of those within 0.4 J/m² of the lowest, are relaxed in r²SCAN with PAW at 480 eV. Each alternates semiconductor and contact, with no vacuum and two interfaces, which are searched separately. Unless the face is polar, its barrier is the mean of the two. The electrostatic potential in the semiconductor's middle places the bulk's HSE06 band edges against r²SCAN's Fermi level, and the result is the mean over the cells. A cell's k-mesh is shifted to leave out the zone's centre and its other high-symmetry points, so that r²SCAN's narrow gap holds the Fermi level back less. VASP supplied the edges' small steps from the k-mesh to the true extrema, and the valence edge's rise by spin–orbit coupling.", "check_against_measurements": {"summary": "This method failed its comparison with measurements on such contacts. Against published electron barriers of 28 contacts on ZnO and β-Ga₂O₃, it was 0.57 eV off (root mean square), and 0.28 eV too low on average. The difference between two contacts was 0.75 eV off, which is worse than the 0.25 eV of predicting none, as it makes barriers vary with the metal far more than measured ones do. Compounds and interface energies are unchecked. That comparison came before the search was made to favour stoichiometric faces, and a rerun of most of its cases was still worse than predicting none. The calculated gaps of ZnO and β-Ga₂O₃ are only 2.50 and 4.19 eV, against a measured 3.35 (as quoted in Allen's thesis, University of Canterbury, 2008) and 4.88 (as quoted by Mock et al., Physical Review B 96, 245205, 2017), so hole barriers are probably too low. So these values are this method's, and aren't known to be a real contact's.", "properties": {}}, "no_result": "2 of its 2 cells gave no result, as their electrons didn't reach self-consistency, their distances or energies were impossible, or their runs were lost.", "run_times": ["structure search with the learned potential PET-MAD, 2 runs (118 to 173 atoms): 617 to 1,007 s each on 16 vCPUs (AMD EPYC).", "r²SCAN relaxation in our DFT code (118 atoms): 11,114 s on 16 vCPUs (Intel Xeon).", "a step, with no result: 20,192 s on 16 vCPUs (Intel Xeon).", "r²SCAN relaxation in our DFT code, with no result: 15,398 s on 16 vCPUs (Intel Xeon)."]}